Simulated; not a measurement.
{"formula": "PtSnS", "space_group": "P2_13", "property": "effective masses", "method": {"name": "r²SCAN without spin–orbit coupling or phonons, as the bare bands' conductivity masses, averaged over each edge's carriers at 300 K", "program": "The DFT code and BoltzTraP2 26.3.1", "known_error": "In our tests against HSE06 with spin–orbit coupling, r²SCAN's mean masses were 8% off for the electrons of 12 semiconductors and 13% off for the holes of nine, which were mostly too light."}, "notes": ["The distance to the next band is the least at one k-point, among the states within 0.1 eV of the edge.", "Coordinates of k are in the reciprocal axes of the conventional cell."], "structure": {"cell": {"a": 6.163}, "sites": [["Pt", "4a", 0.0102, 0.0102, 0.0102], ["Sn", "4a", 0.3808, 0.3808, 0.3808], ["S", "4a", 0.6187, 0.6187, 0.6187]], "relaxed_in": "r²SCAN", "starting_structure": "a calculated one from the Materials Project"}, "values": {"electron_mass_mₑ": 1.6, "electron_density_of_states_mass_mₑ": 4.3, "effective_density_of_conduction_states_at_300_K_per_cm3": 2.2e+20, "conduction_bottom_at": "near k = (0.17, 0, 0)", "distance_to_the_next_conduction_band_eV": 0.07, "hole_mass_mₑ": 0.39, "hole_density_of_states_mass_mₑ": 2.2, "effective_density_of_valence_states_at_300_K_per_cm3": 8.2e+19, "valence_top_at": "near k = (0.39, 0, 0.33)", "distance_to_the_next_valence_band_eV": 0.2}, "ground_state": {"method": "r²SCAN", "program": "dft", "energy_above_hull_meV_per_atom": 0, "magnetic_order": "none"}, "notes_on_the_results": {"notes": ["The remaining notes are on the crystal's structure and ground state.", "At its size, the gap in r²SCAN is typically 20 to 40% too narrow, by our tests, and can be under half the real one."]}, "run_times": {"this_property": ["r²SCAN single point with band energies, 2 runs (12 atoms, 5×5×5 k-mesh): 8 s (bands at 2 k-points) and 15 s (bands at 22 k-points) on 4 vCPUs (AMD EPYC).", "r²SCAN single point with band energies, 5 runs (12 atoms, 5×5×5 k-mesh): from 18 s (bands at 242 k-points) to 35 s (bands at 257 k-points) on 16 vCPUs (AMD EPYC), summing to 2.0 min.", "BoltzTraP2, band interpolation and Boltzmann transport (12 atoms, 6 bands, 620 irreducible k-points): 17 s on 4 vCPUs (AMD EPYC).", "Together these used 35 vCPU-minutes."]}}